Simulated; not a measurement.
{"formula": "MoMnAs2", "space_group": "Pmn2_1", "property": "magnetic ground state among collinear orders", "method": {"name": "r²SCAN", "program": "dft", "known_error": "On metals of V to Ni other than oxides and halides in our tests, it told rightly whether a magnet has a net moment or is an antiferromagnet in 82 of 96, made strong magnets' net moments 14% too large on average, and gave moments to 13 of 22 that have no magnetic order. Its competing phases and elements may have used any of our builds. Put on one zero, their energies agreed within 0.13 meV per atom in nine of ten, but about one magnetic run in fifty ended in another state."}, "notes": ["The moments are spins alone, and a site's is that within a sphere whose radius is about 0.4 of its atom's shortest bond.", "A label such as As1 counts that element's sites, in the structure's order.", "Moments that are too large can reverse the polarisation's sign, as they do in iron.", "In our tests r²SCAN made most magnetic metals' net moments too large, a few by over half. A weak moment can be several times too large, and even a large one may not be real."], "caution": "Some of these results are doubtful; see the notes after them.", "values": {"magnetic_order": "ferromagnetic", "kind_of_order_is_decided_in_this_method": true, "net_moment_μB_per_formula_unit": 3.06, "magnetisation_T": 0.55, "site_moments_μB": {"Mo": -0.11, "Mn": 3.38, "As1": -0.1, "As2": -0.09}, "spin_polarisation_at_fermi_level_percent": -9, "list_of_orders": [{"order": "parallel spins", "energy_meV_per_magnetic_atom": 0}, {"order": "spins opposed in half of the Mn–Mn pairs at 3.41 Å, 1/4 at 4.65 Å, 1/4 at 4.70 Å and none at 5.90 Å", "energy_meV_per_magnetic_atom": 109}, {"order": "spins opposed in none of the Mn–Mn pairs at 3.41 Å, none at 4.65 Å, all at 4.70 Å and all at 5.90 Å", "energy_meV_per_magnetic_atom": 140}, {"order": "spins opposed in none of the Mn–Mn pairs at 3.41 Å, half at 4.65 Å, half at 4.70 Å and none at 5.90 Å", "energy_meV_per_magnetic_atom": 147}, {"order": "spins opposed in all of the Mn–Mn pairs at 3.41 Å, half at 4.65 Å, half at 4.70 Å and none at 5.90 Å", "energy_meV_per_magnetic_atom": 158}]}, "structure": {"cell": {"a": 3.41, "b": 5.903, "c": 6.403}, "sites": [["Mo", "2a", 0, 0.2467, 0], ["Mn", "2a", 0, 0.7465, 0.1139], ["As", "2a", 0, 0.0524, 0.3806], ["As", "2a", 0, 0.5506, 0.733]], "relaxed_in": "r²SCAN", "starting_structure": "a calculated one from the Materials Project"}, "ground_state": {"method": "r²SCAN", "program": "dft", "energy_above_hull_meV_per_atom": 34}, "notes_on_the_results": {"notes": ["By their coarse meshes of k-points, the list's energies can be several meV off.", "The polarisation is averaged over about 0.1 eV, and is negative since it favours the minority spin.", "This is the lowest state found from 12 collinear starts. The list's distances and energies, per Mn, are from rougher runs with fewer k-points, on the structure relaxed from parallel spins. With the two compared states relaxed and with the full k-points, the best other state of short period (spins opposed in all of the pairs at 3.41 Å, half at 4.65 Å, half at 4.70 Å and none at 5.90 Å) lies 139 meV per Mn higher. An order that turns over less often, as with two layers up and two down, or unevenly, as with one spin in four, lies closer to parallel spins, at +100 meV per Mn with the full k-points, but isn't counted as the best other state. The list leaves out further states, from +155 up."]}}